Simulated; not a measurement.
{"formula": "NbNi6Zn5", "space_group": "P2/m", "property": "electric field gradients and quadrupole couplings", "method": {"name": "r²SCAN", "program": "our DFT code", "known_error": "In our tests on 74 crystals, 83 quadrupole couplings of various elements lay typically 10% from the measured ones, and within 25% four times in five, though small ones can be far off."}, "notes": ["The gradients are for atoms at rest. Vzz is the tensor's principal value of largest size. A coupling is the size of eQVzz/h, for the isotope's tabulated quadrupole moment Q (Stone, IAEA, INDC(NDS)-0833, 2021). A site's number counts its element's sites in the structure's order."], "caution": "Some of these results are doubtful; see the notes after them.", "structure": {"cell": {"a": 4.253, "b": 5.453, "c": 6.319, "beta": 98.76}, "sites": [["Nb", "1a", 0, 0, 0], ["Ni", "2j", 0.5, 0.2543, 0], ["Ni", "4o", 0.148, 0.2544, 0.3356], ["Zn", "1b", 0, 0.5, 0], ["Zn", "2m", 0.3552, 0, 0.6642], ["Zn", "2n", 0.3498, 0.5, 0.6695]], "relaxed_in": "r²SCAN", "starting_structure": "a calculated one from the Alexandria database"}, "values": {"sites": {"Nb": {"Vzz_1e21_V_per_m2": 1.5, "asymmetry": 0.28, "Vzz_axis": "at 43° to its shortest bond (to Ni)", "isotope": "93Nb", "quadrupole_coupling_size_MHz": 11.6, "highest_NQR_line_MHz": 1.92}, "Ni1": {"Vzz_1e21_V_per_m2": 3.97, "asymmetry": 0.54, "isotope": "61Ni", "quadrupole_coupling_size_MHz": 15.5, "highest_NQR_line_MHz": 8.14}, "Ni2": {"Vzz_1e21_V_per_m2": 3.64, "asymmetry": 0.4, "isotope": "61Ni", "quadrupole_coupling_size_MHz": 14.3, "highest_NQR_line_MHz": 7.32}, "Zn1": {"Vzz_1e21_V_per_m2": 1.87, "asymmetry": 0.53, "isotope": "67Zn", "quadrupole_coupling_size_MHz": 5.52, "highest_NQR_line_MHz": 1.58}, "Zn2": {"Vzz_1e21_V_per_m2": 1.37, "asymmetry": 0.93, "isotope": "67Zn", "quadrupole_coupling_size_MHz": 4.05, "highest_NQR_line_MHz": 1.08}, "Zn3": {"Vzz_1e21_V_per_m2": -1.52, "asymmetry": 0.19, "isotope": "67Zn", "quadrupole_coupling_size_MHz": 4.47, "highest_NQR_line_MHz": 1.33}}}, "ground_state": {"method": "r²SCAN", "program": "our DFT code", "energy_above_hull_meV_per_atom": 32, "magnetic_order": "none"}, "notes_on_the_results": {"notes": ["By Löwdin's projections, Nb's d orbitals hold 4.74 electrons, and dxy + dx²−y² − (dxz + dyz)/2 − dz² is +0.03, with z along the axis of Vzz. These counts move charge from anions to cations, so they compare only between sites with like neighbours, and to about 0.03 electron. A positive imbalance makes Vzz more positive, but uneven p orbitals, which aren't counted, often outweigh it.", "The gradient at Ni1 and Ni2 is less sure than the known error says. In our repeats of gradients over 0.3 × 10²¹ V/m² that passed our other checks, our DFT code's and VASP's sizes differed by over a quarter at 17 of 48 sites of Ni and 12 of 44 of Ir, against 4% of all others.", "At Ni1, Ni2, Zn1, Zn2 and Zn3, a coarser mesh of k-points may change the gradient by up to a quarter, or by 0.04 × 10²¹ V/m² where it is small.", "Where the asymmetry is near 1, Vzz's sign and axis say little."]}, "run_times": {"this_property": ["Our DFT code, r²SCAN single point with electric field gradients, 2 runs (12 atoms): 28 s (600 k-points) and 51 s (1,344 k-points) on 16 vCPUs (AMD EPYC).", "Our DFT code, r²SCAN single point (12 atoms, 600 k-points): 31 s on 16 vCPUs (AMD EPYC).", "Together these used 29 vCPU-minutes."]}}